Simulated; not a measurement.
{"formula": "Ti3VSe8", "space_group": "R-3m", "property": "altermagnetism and spin splitting", "method": {"name": "r²SCAN+rVV10", "program": "dft", "known_error": "Its classing of a given order agreed with a second analysis for all 137 antiferromagnets in our tests, so it is as sure as the calculated order and structure."}, "notes": ["The remaining notes are on the crystal's structure and ground state.", "Without a U, r²SCAN+rVV10 can turn an insulating sulfide or selenide with moments into a metal, as r²SCAN did GaV₄S₈ in our tests, though most such metals had no gap in HSE06 either.", "r²SCAN+rVV10 can give a metal moments that are too large, or that the real one lacks, and can choose the wrong order."], "caution": "The crystal's structure or ground state is in some doubt; see the notes after the results.", "structure": {"cell": {"a": 6.999, "c": 18.908}, "sites": [["Ti", "9d", 0.5, 0, 0.5], ["V", "3b", 0, 0, 0.5], ["Se", "6c", 0, 0, 0.2486], ["Se", "18h", 0.1654, 0.8346, 0.581]], "relaxed_in": "r²SCAN+rVV10", "starting_structure": "a calculated one from the Alexandria database"}, "values": {"is_altermagnet": false, "largest_spin_moment_within_a_sphere_μB": 1.32}, "ground_state": {"method": "r²SCAN+rVV10", "program": "dft", "energy_above_hull_meV_per_atom": 22, "magnetic_order": "antiferromagnetic", "kind_of_order_is_decided_in_this_method": false}, "notes_on_the_results": {"notes": ["In the calculated order, spins are parallel out to 7.00 Å, and opposed in all of the V–V pairs at 7.49 Å and in all at 10.25 Å. The real crystal's pattern can be another.", "It isn't an altermagnet, since a translation takes one spin's atoms to the other's, which makes the two spins' bands the same at every k-point. None of the orders that were searched is one.", "The remaining notes are on the crystal's structure and ground state.", "The magnetic order is undecided, since the lowest states are too close to rank with confidence."]}}